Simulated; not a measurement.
{"formula": "Y4Sb2AsSe", "space_group": "P2/m", "property": "plasma frequency and Fermi velocity", "method": {"name": "r²SCAN+rVV10", "program": "The DFT code and BoltzTraP2 26.3.1", "known_error": "In our tests on 28 metals, its plasma frequencies missed the measured ones by 13% in the median and were mostly too high, most of all in the magnets Fe and FeSn, at 1.7 and 2.6 times the measured."}, "notes": ["BoltzTraP2 interpolated the bands from 732 irreducible k-points. The sums over the Fermi surface are at 300 K, without spin–orbit coupling. The plasma frequency is Drude's, unscreened. All electrons are taken to have one mean free path λ, which isn't calculated. Correlations that make electrons heavier are left out."], "values": {"plasma_frequency_eV": 3.69, "rms_fermi_velocity_1e5_m_per_s": 7.76, "resistivity_times_mean_free_path_1e-16_ohm_m2": 28.2, "lowest_plasma_frequency_eV": 3.64, "highest_plasma_frequency_eV": 3.74, "resistivity_times_mean_free_path_along_best_axis_1e-16_ohm_m2": 27.5, "resistivity_times_mean_free_path_along_worst_axis_1e-16_ohm_m2": 29.1}, "structure": {"cell": {"a": 7.319, "b": 4.223, "c": 7.333, "beta": 109.36}, "sites": [["Y", "2m", 0.2405, 0, 0.7358], ["Y", "2n", 0.2484, 0.5, 0.2608], ["Sb", "1a", 0, 0, 0], ["Sb", "1e", 0.5, 0.5, 0], ["As", "1f", 0, 0.5, 0.5], ["Se", "1g", 0.5, 0, 0.5]], "relaxed_in": "r²SCAN+rVV10", "starting_structure": "a calculated one from the Alexandria database"}, "ground_state": {"method": "r²SCAN+rVV10", "program": "dft", "energy_above_hull_meV_per_atom": 23, "magnetic_order": "none"}, "notes_on_the_results": {"notes": ["The plasma frequency is 3.74 eV along b, 3.68 at 3° from the normal to the bc plane and 3.64 at 3° from c, with a root mean square of 3.69. On their own k-mesh, these sums have 0.23 states per eV and atom at the Fermi level.", "The resistivity times λ is 27.5 × 10⁻¹⁶ Ω m² along b, 27.9 at 12° from the normal to the bc plane and 29.1 at 12° from c, with a harmonic mean of 28.2."]}, "run_times": {"this_property": ["r²SCAN+rVV10 single point with band energies, 5 runs (8 atoms, 224 k-points): from 9 s (bands at 104 k-points) to 20 s (bands at 732 k-points) on 16 vCPUs (AMD EPYC), summing to 66 s.", "BoltzTraP2, band interpolation and Boltzmann transport, 3 runs (8 atoms, 3 bands): from 3 s (275 irreducible k-points) to 4 s (104 irreducible k-points) on 4 vCPUs (AMD EPYC), summing to 10 s.", "Together these used 18 vCPU-minutes."]}}